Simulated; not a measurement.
{"material": "amorphous Ta₂O₅", "defect": "holes trapped by the film itself, singly and as a closed-shell pair", "method": "These results are calculated by density functional theory, in the hybrid HSE06 unless a key names another functional. The film is modelled by 6 periodic cells, with no surface, which were chosen from 8 for a low energy and a wide gap. First the learned potential PET-MAD-S 1.6 quenched them from the melt at about 70 K/ps, with springs to keep hot anions from pairing. r²SCAN then aged each by keeping whichever of over 100 local disturbances lowered it, and r²SCAN+rVV10 relaxed it to zero stress. Plain r²SCAN then relaxed its atoms once more. Each site is one cell, with the deepest trap that was found in it at each charge. A pair can lie elsewhere than a single carrier, or switch several bonds, so U needn't be one trap's. Our plane-wave PAW DFT code relaxed each charge at fixed volume and spin, first in r²SCAN (500 eV) from distorted starts and from the neighbouring charges' structures, and then in HSE06 (450 eV) from the best of those, at Γ. Spin–orbit coupling and zero-point motion are left out. Charged cells have Kumagai and Oba's correction, and vertical levels that of Gake et al., both in our own code, with the film's dielectric constants from perturbation theory in r²SCAN, at Γ in one to three of its cells.", "known_error": "In our tests, mostly on vacancies, H and main-group guests in oxides and nitrides, a site's thermodynamic level in HSE06 moved by 0.05 eV in VASP at the same structures (root mean square), by 0.2 in a cell four times as large, and by 0.2 with 60% more starts, which moved a mean of six sites by 0.1. Most hardly moved, and a few by 1 eV or more. Those starts moved HSE06's vertical levels by 0.4 eV, and formation energies in both HSE06 and r²SCAN by 0.2, apart from two sites in Si₃N₄. Where we compared them, HSE06's gaps of such cells lay from about 1.5 eV under measured ones (SiO₂ and AlN) to about 1 over (Nb₂O₅), so whether a level near an edge is in a real film's gap isn't settled.", "check_against_measurements": "In HSE06, eleven vertical levels in amorphous oxides were 0.9 eV from measured absorption, photoemission and detrapping energies (root mean square), which misses our bar of 0.6, though an absorption also has the attraction that these leave out. The error in a change was 1.2 eV, against 2.1 for predicting none. HSE06's thermodynamic levels in two silicate glasses failed against redox potentials in melts: under 80% of pairs were in order, and changes were worse than predicting none. A melt compensates each charge and these cells don't, and the errors follow the defect's charge, by about 1 eV for each unit.", "definitions": "A level is the Fermi level at which two relaxed charges are equal in energy, whatever barrier lies between them. A vertical level keeps the atoms of its first charge, and has no attraction between electron and hole. Each method's edges are its own highest filled and lowest empty levels of the same cell with nothing added. They can be tail states, and they and the film's own traps can lie on the miscoordinated atoms that a fast quench leaves. U is the level at which a charge gains an electron less that at which it loses one. A carrier counts as spread if under about half of it lies in a sphere of 15 atoms' volume. So small a cell can't hold a shallow, hydrogen-like state. A state with no unpaired electron is spin-restricted. Each method has its own state of each charge, which is the lowest that it found, except that one with a spread carrier has to be 0.7 eV lower to count. Charges that weren't tried can be lower, as the film itself can trap further carriers. A bond is any contact within 0.45 Å of the covalent radii's sum that no third atom bridges at over 80°.", "charges_tried": ["+2", "+1", "0"], "sites": 6, "levels": [{"charges": "+2/+1", "above_valence_edge_in_hse06_ev": {"mean": 1.88, "standard_deviation": 0.28, "sites": 6}, "below_conduction_edge_in_hse06_ev": {"mean": 3.01, "standard_deviation": 0.24, "sites": 6}, "above_valence_edge_by_site_in_hse06_ev": [1.93, 1.61, 1.53, 2.11, 1.84, 2.26], "above_valence_edge_in_r2scan_ev": {"mean": 0.93, "standard_deviation": 0.28, "sites": 6}}, {"charges": "+1/0", "above_valence_edge_in_hse06_ev": {"mean": 1.01, "standard_deviation": 0.08, "sites": 6}, "below_conduction_edge_in_hse06_ev": {"mean": 3.87, "standard_deviation": 0.11, "sites": 6}, "above_valence_edge_by_site_in_hse06_ev": [1.04, 0.96, 0.93, 0.98, 1.02, 1.15], "above_valence_edge_in_r2scan_ev": {"mean": 0.34, "standard_deviation": 0.1, "sites": 6}}, {"charges": "+2/0", "above_valence_edge_in_hse06_ev": {"mean": 1.45, "standard_deviation": 0.17, "sites": 6}, "below_conduction_edge_in_hse06_ev": {"mean": 3.44, "standard_deviation": 0.15, "sites": 6}, "above_valence_edge_by_site_in_hse06_ev": [1.48, 1.29, 1.23, 1.54, 1.43, 1.7], "above_valence_edge_in_r2scan_ev": {"mean": 0.63, "standard_deviation": 0.18, "sites": 6}}], "vertical_levels": [{"from_charge": "+1", "to_charge": "0", "above_valence_edge_in_hse06_ev": {"mean": 2.81, "standard_deviation": 0.16, "sites": 6}, "below_conduction_edge_in_hse06_ev": {"mean": 2.08, "standard_deviation": 0.17, "sites": 6}, "above_valence_edge_by_site_in_hse06_ev": [2.84, 2.8, 2.64, 2.8, 2.68, 3.09]}], "u_by_charge_in_hse06_ev": {"+1": {"mean": -0.87, "standard_deviation": 0.22, "sites": 6}}, "states_in_hse06": [{"charge": "+2", "sites_by_where_its_carriers_lie": {"bound": 6}, "sites_where_it_is_the_lowest_of_the_charges_tried_somewhere_in_the_gap": 6, "sites_by_unpaired_electrons": {"0": 6}, "sites_with_a_new_bond_between_anions": {"O–O": 6}}, {"charge": "+1", "sites_by_where_its_carriers_lie": {"bound": 6}, "sites_where_it_is_the_lowest_of_the_charges_tried_somewhere_in_the_gap": 0, "sites_by_unpaired_electrons": {"1": 6}, "sites_by_element_with_most_spin": {"O": 6}}, {"charge": "0", "sites_where_it_is_the_lowest_of_the_charges_tried_somewhere_in_the_gap": 6, "sites_by_unpaired_electrons": {"0": 6}}], "film": {"cells": 6, "atoms_in_a_cell": {"O": 75, "Ta": 30}, "atoms_of_all_its_cells_by_number_of_bonds_in_r2scan": {"O": {"2": 305, "3": 144, "4": 1}, "Ta": {"4": 2, "5": 50, "6": 109, "7": 18, "8": 1}}, "density_in_r2scan_rvv10_g_per_cm3": 7.66, "static_dielectric_constant_in_r2scan": 22.49, "electronic_dielectric_constant_in_r2scan": 4.44, "gap_in_hse06_ev": 4.88, "gap_in_r2scan_ev": 3.78}, "run_times": ["a batch of r²SCAN relaxations in our DFT code, 63 runs (105 atoms): 11 to 355 s each on 16 vCPUs (AMD EPYC).", "a batch of HSE06 relaxations in our DFT code, 38 runs (105 atoms): 41 to 1,663 s each on 16 vCPUs (AMD EPYC).", "a batch of HSE06 single points in our DFT code, 6 runs (105 atoms): 34 to 125 s each on 16 vCPUs (AMD EPYC)."]}